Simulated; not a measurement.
{"formula": "GaBr3", "space_group": "P2_1/c", "property": "relaxed structure and ground state", "method": {"name": "r²SCAN0", "program": "dft", "in_general": "The crystal is relaxed with density functional theory in a plane-wave PAW code, using r²SCAN0, a hybrid of r²SCAN with a quarter of exact exchange, with spin. DFT starts from a learned potential's guess (PET-MAD or PET-OMat) where that lies near the starting structure, and from the starting structure too where the guess goes far. A few collinear magnetic orders are tried wherever a moment survives, and the relaxation keeps the starting symmetry unless such an order lowers it. All this is at 0 K, for perfectly ordered crystals, without zero-point energy, spin–orbit coupling, a Hubbard U or long-range dispersion forces. Here r²SCAN relaxes each crystal first and searches its magnetic orders. r²SCAN0 then relaxes it again on a coarser k-mesh, and its energy is corrected to the usual mesh by the change that r²SCAN shows between the two. In HSE06, where we tested it, that leaves an error of about 2 meV per atom in an insulator, and up to 20 in a metal. Where both functionals give a crystal no moments and a gap of over 0.15 eV, and r²SCAN shows that the coarser mesh displaces its structure, that is corrected in the same way."}, "values": {"volume_Å3_per_atom": 34.91, "density_g_per_cm3": 3.68, "formation_energy_eV_per_atom": -1.021, "band_gap_eV": 5.74, "least_direct_gap_eV": 5.74, "magnetic_order": "none"}, "structure": {"cell": {"a": 9.015, "b": 5.794, "c": 11.242, "beta": 107.96}, "sites": [["Ga", "4e", 0.1971, 0.0033, 0.0486], ["Br", "4e", 0.0015, 0.7171, 0.3887], ["Br", "4e", 0.3222, 0.2559, 0.4539], ["Br", "4e", 0.3263, 0.7332, 0.7059]], "relaxed_in": "r²SCAN0", "starting_structure": "a measured one from the Crystallography Open Database", "before_relaxation": {"space_group": "P2_1/c", "cell": {"a": 8.874, "b": 5.637, "c": 11.006, "beta": 107.81}, "sites": [["Ga", "4e", 0.2005, 0.0022, 0.0496], ["Br", "4e", 0.0014, 0.7233, 0.385], ["Br", "4e", 0.3276, 0.2485, 0.4531], ["Br", "4e", 0.3297, 0.7439, 0.7096]]}}, "measured": ["Measured at an unlisted temperature: a = 8.874 Å, b = 5.637 Å, c = 11.006 Å and β = 107.81° (Zeitschrift für Kristallographie 219, 88, 2004; COD 8103998). The relaxed volume is 6.6% larger. In the measured cell, the relaxed fractional coordinates put every atom within 0.08 Å of its measured place."], "notes_on_the_results": {"notes": ["Relaxed GaBr₃: space group P2_1/c, 16 atoms in the primitive cell, 34.91 Å³ per atom, 3.68 g/cm³", "Neighbours: Ga has 4 Br (2 at 2.26 and 2 at 2.45 Å) [GaBr₄ tetrahedron, angles 93 to 122°]. Br1 has 2 Ga at 2.45 Å (87° apart). Br2 has 1 Ga at 2.26 Å. Br3 has 1 Ga at 2.26 Å. The shortest Ga–Ga distance is 3.38 Å.", "The strongest bonds, judged by their lengths, form separate Ga₂Br₆ groups, and the shortest contact between those is Br–Br at 3.98 Å.", "Formation energy: −1.021 eV per atom, from α-Ga (space group Cmce) and solid Br₂ (space group Cmce).", "Magnetism: no moments.", "r²SCAN had relaxed the crystal to 34.93 Å³ per atom.", "Band gap (r²SCAN0): 5.74 eV, direct, at Γ. The valence bands are as high at a point near k = (0.4, 0.42, 0.16), to within 0.01 eV. On this structure r²SCAN's gap is 3.96 eV, and its least direct gap is 3.98 eV. Here k is in the reciprocal axes of the conventional cell."]}, "run_times": {"this_calculation": ["r²SCAN single point, 2 runs (16 atoms): 5 s (9 k-points) and 13 s (24 k-points, spin-polarised) on 4 vCPUs (AMD EPYC).", "r²SCAN single point (16 atoms, 72 k-points): 9 s on 16 vCPUs (Intel Xeon).", "r²SCAN relaxation, 2 runs (16 atoms): 6 s (72 k-points, 2 steps) and 7 s (24 k-points, 6 steps) on 16 vCPUs (AMD EPYC).", "r²SCAN0 relaxation (16 atoms, 9 k-points, 4 steps): 45 s on 16 vCPUs (AMD EPYC).", "r²SCAN single point with band energies (16 atoms, 24 k-points, bands at 56 k-points): 8 s on 16 vCPUs (AMD EPYC).", "r²SCAN single point with band energies, 3 runs (16 atoms, 24 k-points): from 6 s (bands at 8 k-points) to 9 s (bands at 15 k-points) on 4 vCPUs (AMD EPYC), summing to 24 s.", "r²SCAN0 single point with band energies (16 atoms, 12 k-points, bands at 1 k-point): 23 s on 16 vCPUs (AMD EPYC).", "Together these used 29 vCPU-minutes."]}}